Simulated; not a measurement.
{"formula": "C11H16ClN3O6S2", "space_group": "P-1", "property": "Bader charges", "method": {"name": "r²SCAN+rVV10, with Bader's analysis of the density", "program": "our DFT code", "known_error": "In our tests on over 100 crystals, our DFT code's and VASP's mean charges of an element differed by 0.01 e in the median, and by about 0.3 e at most, in perchlorates, where our DFT code's match a calculation with all the electrons."}, "notes": ["Sites are numbered by element in the order of the structure's list, and are given only where an element's atoms differ by 0.05 e or more.", "A Bader charge is not an oxidation state: in a salt it's usually smaller, and in an alloy it also counts how the atoms share the space.", "Our own script averages the atoms' charges, and gives any maximum of the density on a bond between two like atoms of a non-metal or metalloid to those atoms.", "The remaining notes are on the crystal's structure and ground state.", "In a crystal of molecules, the gap in r²SCAN+rVV10 was typically 35 to 45% narrower than by G₀W₀ in our tests."], "values": {"mean_charges_e": {"C": 0.27, "H": 0.18, "O": -1.3, "N": -1.38, "S": 3.2, "Cl": -0.21}, "charges_of_unlike_sites_e": {"C1": 0.56, "C2": -0.15, "C3": 0.46, "C4": 0.02, "C5": -0.19, "C6": 0.47, "C7": 0.05, "C8": 0.07, "C9": 0.7, "C10": 0.48, "C11": 0.47, "H1": 0.06, "H2": 0.49, "H3": 0.12, "H4": 0.03, "H5": 0.5, "H6": 0.11, "H7": 0.08, "H8": 0.06, "H9": 0.06, "H10": 0.02, "H11": 0.11, "H12": 0.09, "H13": 0.5, "H14": 0.05, "H15": 0.48, "H16": 0.06, "O1": -1.12, "O2": -1.4, "O3": -1.39, "O4": -1.13, "O5": -1.38, "O6": -1.38, "N1": -1.28, "N2": -1.47, "N3": -1.38, "S1": 3.24, "S2": 3.17}, "mean_basin_volumes_Å3": {"C": 9.0, "H": 5.6, "O": 16.6, "N": 14.8, "S": 5.5, "Cl": 28.6}}, "structure": {"cell": {"a": 6.629, "b": 9.686, "c": 12.726, "alpha": 86.7, "beta": 77.45, "gamma": 71.22}, "sites": [["C", "2i", 0.0024, 0.2681, 0.1364], ["C", "2i", 0.0489, 0.4352, 0.8263], ["C", "2i", 0.1302, 0.0869, 0.5048], ["C", "2i", 0.1312, 0.4545, 0.195], ["C", "2i", 0.1598, 0.3099, 0.1752], ["C", "2i", 0.1729, 0.9362, 0.5522], ["C", "2i", 0.1761, 0.6188, 0.8884], ["C", "2i", 0.1986, 0.4752, 0.8711], ["C", "2i", 0.2228, 0.0123, 0.1246], ["C", "2i", 0.3101, 0.4918, 0.4733], ["C", "2i", 0.4973, 0.515, 0.3905], ["H", "2i", 0.0251, 0.1684, 0.5661], ["H", "2i", 0.1019, 0.8969, 0.8984], ["H", "2i", 0.1927, 0.9084, 0.1314], ["H", "2i", 0.1908, 0.5972, 0.5035], ["H", "2i", 0.2066, 0.0393, 0.288], ["H", "2i", 0.2502, 0.4832, 0.2279], ["H", "2i", 0.2408, 0.9297, 0.6238], ["H", "2i", 0.2311, 0.4279, 0.4387], ["H", "2i", 0.2822, 0.1108, 0.4738], ["H", "2i", 0.287, 0.8536, 0.4932], ["H", "2i", 0.2946, 0.6461, 0.9225], ["H", "2i", 0.341, 0.0126, 0.0499], ["H", "2i", 0.3312, 0.2611, 0.646], ["H", "2i", 0.3891, 0.5904, 0.6429], ["H", "2i", 0.4345, 0.1409, 0.7419], ["H", "2i", 0.437, 0.584, 0.3258], ["O", "2i", 0.0262, 0.098, 0.4154], ["O", "2i", 0.0975, 0.7334, 0.2605], ["O", "2i", 0.0958, 0.1641, 0.8869], ["O", "2i", 0.3894, 0.4106, 0.5615], ["O", "2i", 0.438, 0.2078, 0.3008], ["O", "2i", 0.4345, 0.8457, 0.8945], ["N", "2i", 0.0189, 0.127, 0.1259], ["N", "2i", 0.3051, 0.1905, 0.7067], ["N", "2i", 0.3171, 0.0295, 0.2152], ["S", "2i", 0.0782, 0.2545, 0.7931], ["S", "2i", 0.3937, 0.1763, 0.2007], ["Cl", "2i", 0.4189, 0.3438, 0.9069]], "relaxed_in": "r²SCAN+rVV10", "starting_structure": "a measured one from the Crystallography Open Database"}, "ground_state": {"method": "r²SCAN+rVV10", "program": "our DFT code", "energy_above_hull_meV_per_atom": 289, "magnetic_order": "none"}, "run_times": {"this_property": ["Our DFT code, r²SCAN+rVV10 single point with Bader charges (78 atoms, 60 k-points): 50 s on 16 vCPUs (AMD EPYC)."]}}